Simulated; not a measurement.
{"formula": "Cs2Al2O(AsO4)2", "space_group": "P-1", "property": "dielectric response", "method": {"name": "r²SCAN perturbation theory, at 0 K", "program": "dft", "known_error": "In our tests against measurements, in r²SCAN, electronic permittivities of main-group and closed-shell compounds were typically 4% too high (65 crystals), and static ones under 20 were 4% off (85, mostly measured at room temperature)."}, "notes": ["The indices and the reflectance, at normal incidence, hold well below the gap and above the vibrations, and the polarisability is by Clausius and Mossotti's relation. A single permittivity is a mean over directions, and the single index and the reflectance follow from the mean electronic permittivity. The principal indices are listed lowest first, and the birefringence is their spread.", "Tensors have x along a and y in the plane of a and b, and a Born tensor is that of the atom at its site's listed position, with a row for each direction of the field. An element's sites are numbered in the structure's order.", "The listed frequencies are harmonic, at Γ and transverse, with each degenerate set given once. Stability away from Γ wasn't calculated.", "The remaining notes are on the crystal's structure and ground state.", "The gap in r²SCAN is typically 20 to 30% too narrow, by our tests."], "values": {"static_permittivity": 6.34, "electronic_permittivity": 2.53, "ionic_permittivity": 3.81, "refractive_index": 1.59, "principal_refractive_indices": [1.581, 1.592, 1.603], "birefringence": 0.022, "reflectance_below_the_gap": 0.052, "electronic_polarisability_Å3_per_formula_unit": 21.5, "static_permittivity_tensor": [[6.33, -0.08, -0.29], [-0.08, 6.12, 0.26], [-0.29, 0.26, 6.58]], "electronic_permittivity_tensor": [[2.54, 0.02, 0.01], [0.02, 2.53, 0.03], [0.01, 0.03, 2.53]], "born_charges_e": [{"site": "Cs", "mean": 1.33, "tensor": [[1.38, 0.01, -0.03], [0.01, 1.24, -0.07], [0.02, -0.06, 1.38]]}, {"site": "Al", "mean": 2.75, "tensor": [[2.87, -0.2, 0.25], [0.18, 2.91, 0.22], [-0.26, -0.07, 2.48]]}, {"site": "As", "mean": 3.22, "tensor": [[3.33, 0.12, -0.08], [-0.03, 3.13, 0.13], [0.11, 0.19, 3.21]]}, {"site": "O1", "mean": -1.86, "tensor": [[-1.46, -0.15, -0.01], [-0.32, -2.78, 0.06], [0.1, 0.14, -1.34]]}, {"site": "O2", "mean": -1.63, "tensor": [[-2.28, 0.41, -0.6], [0.29, -1.19, 0.15], [-0.41, 0.17, -1.43]]}, {"site": "O3", "mean": -1.65, "tensor": [[-1.21, 0.18, 0.08], [0.15, -2.14, -0.62], [0.11, -0.45, -1.6]]}, {"site": "O4", "mean": -1.4, "tensor": [[-1.28, -0.06, -0.13], [-0.05, -1.15, -0.14], [-0.17, -0.15, -1.79]]}, {"site": "O5", "mean": -1.69, "tensor": [[-2.07, -0.38, 0.51], [-0.39, -1.4, 0.3], [0.55, 0.29, -1.59]]}], "infrared_active_frequencies_cm-1": [63, 66, 73, 114, 169, 208, 229, 259, 298, 318, 340, 370, 386, 478, 556, 613, 849, 883, 912, 928, 1050], "permittivity_that_each_adds": [0.82, 0.8, 0.65, 0.09, 0.01, 0.06, 0.05, 0.07, 0.04, 0.17, 0.12, 0.27, 0.02, 0.09, 0.05, 0.1, 0.14, 0.11, 0.1, 0.0, 0.03], "other_optical_frequencies_cm-1": [43, 53, 57, 90, 103, 120, 131, 180, 255, 290, 317, 353, 410, 455, 587, 600, 635, 845, 851, 920, 939], "highest_polar_longitudinal_frequency_cm-1": 1078}, "structure": {"cell": {"a": 5.028, "b": 7.25, "c": 8.212, "alpha": 95.26, "beta": 107.07, "gamma": 108.25}, "sites": [["Cs", "2i", 0.2141, 0.801, 0.6538], ["Al", "2i", 0.1659, 0.2329, 0.9751], ["As", "2i", 0.375, 0.6481, 0.2253], ["O", "1a", 0, 0, 0], ["O", "2i", 0.0431, 0.6805, 0.1926], ["O", "2i", 0.2887, 0.3984, 0.1777], ["O", "2i", 0.4017, 0.2492, 0.5745], ["O", "2i", 0.5075, 0.7516, 0.0736]], "relaxed_in": "r²SCAN", "starting_structure": "a calculated one from the Materials Cloud three-dimensional crystals database, as copied in the data set Massive Atomic Diversity"}, "ground_state": {"method": "r²SCAN", "program": "dft", "energy_above_hull_meV_per_atom": 0, "magnetic_order": "none"}, "notes_on_the_results": {"notes": ["Of the 3.81 that the ions add to the mean permittivity, 0.82 comes from the vibration at 63 cm⁻¹ (kinetic energy 56% Cs, 20% O and 17% As), 0.80 from that at 66 cm⁻¹ (55% Cs, 22% O and 15% As) and 0.65 from that at 73 cm⁻¹ (56% Cs, 20% O and 17% As). The polar vibrations' mean frequency, weighted by what each adds and taken over inverse squares, is 85 cm⁻¹.", "The lowest optical vibration's kinetic energy is 83% Cs and 13% O, and the highest one's 80% O and 19% Al.", "The structure's symmetry forbids piezoelectricity."]}, "run_times": {"this_property": ["r²SCAN DFPT Γ-point phonons, permittivity and Born charges with their ground state (15 atoms, 45 k-points, further k-points of its own for the field's response): 26 s on 16 vCPUs (AMD EPYC)."]}}